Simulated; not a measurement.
{"material": "amorphous P₀.₈Al₀.₂O₂.₃ on GaN", "family": "amorphous insulators on GaN and silicon carbide", "design": {"channel": "GaN", "host": "P", "guest": "Al", "share": 0.2, "nitrogen": 0}, "what": "one periodic stack of amorphous P₀.₈Al₀.₂O₂.₃ and GaN(0001), with two interfaces", "formula": "Al7Ga120H18N120O92P29", "method": "Quenched from the melt with the learned potential PET-MAD, and partly relaxed in r²SCAN with the channel's inner planes held. The barriers use this stack's line-up, HSE06 edges for the channel, and dielectric-dependent PBE0 edges for the vibrating glass. The channel is two mirrored halves, whose backs are capped with hydrogen and face each other across a gap.", "check_against_measurements": {"summary": "Barriers for holes were compared with 18 photoemission values from three groups, mostly of simple oxides on GaN. A change of insulator within one group's values was 0.63 eV off, against 1.03 eV for predicting no change, but among the metal oxides alone it was hardly better than predicting no change. Barriers for electrons failed the same check (1.6 eV off, no better than no change), and oxynitrides, the interface's own dipole and the other properties are unchecked.", "properties": {"barrier for holes": {"bar": "missed, with an error in a change of 0.63 eV, where 0.5 was allowed and predicting no change gives 1.03", "least_change_taken_as_resolved": "0.65 eV"}}, "failed": {"barrier for electrons": "an error in a change of 1.63 eV, against a bar of 0.50 and 1.60 for predicting no change"}}, "known_limit": "Against 12 measured cases on GaN and SiC, ten of this method's conduction edges were within about 0.8 eV, as often high as low. MgO's was about 3 eV too low, and that of an oxide of Al and Ti 1.5 eV too high. So a change in the barrier for electrons between insulators was no better than predicting none.", "caveats": ["By our own rule, a cell is partly crystallised if its cations' strongest Bragg peak is over half a perfect crystal's. Glassy ones have 0.15 to 0.4 of it, and some lie between.", "The hybrid's gaps of these glasses can miss those of real films by about 2 eV either way. Silica's is 9.9 eV against a measured 8.9 (Afanas'ev and Stesmans, 2000), and MgO's barriers on GaN are 2.3 eV for holes and 0.1 for electrons, against a measured 1.2 and 2.8 (Supardan and colleagues, 2019)."], "quench_ps": 13.8, "partly_crystallised": false, "strongest_bragg_peak_of_the_cations": 0.242, "barriers_ev": {"electrons": 4.365, "holes": 1.935}, "r2scan_gap_at_one_k_point_ev": 1.784, "largest_force_left_ev_angstrom": 0.104, "structure_from_learned_potential": {"lattice_angstrom": [[9.567, 5.524, 0.0], [-9.567, 5.524, 0.0], [0.0, 0.0, 51.36]], "sites_fractional": [["Ga", 0.9964, 0.4949, 0.547], ["Ga", 0.1623, 0.8354, 0.5467], ["Ga", 0.9987, 0.0019, 0.5455], ["Ga", 0.1712, 0.3445, 0.5493], ["Ga", 0.3223, 0.6553, 0.5468], ["Ga", 0.3308, 0.1672, 0.543], ["Ga", 0.497, 0.499, 0.5445], ["Ga", 0.661, 0.831, 0.5456], ["Ga", 0.4932, 0.9988, 0.5446], ["Ga", 0.6671, 0.3453, 0.5447], ["Ga", 0.8394, 0.6603, 0.5478], ["Ga", 0.824, 0.1606, 0.5486], ["N", 0.1604, 0.667, 0.5346], ["N", 0.3288, 0.9982, 0.5319], ["N", 0.1637, 0.1692, 0.5337], ["N", 0.3333, 0.4973, 0.5322], ["N", 0.4911, 0.8279, 0.5343], ["N", 0.4977, 0.3336, 0.5322], ["N", 0.6708, 0.6677, 0.5354], ["N", 0.8286, 0.9996, 0.5344], ["N", 0.6642, 0.171, 0.5354], ["N", 0.8371, 0.4998, 0.5319], ["N", 0.9971, 0.8352, 0.5338], ["N", 0.9955, 0.3265, 0.5362], ["Ga", 0.1655, 0.667, 0.4964], ["Ga", 0.3322, 0.9991, 0.4948], ["Ga", 0.1659, 0.1674, 0.4959], ["Ga", 0.3326, 0.4989, 0.4952], ["Ga", 0.4979, 0.8316, 0.4959], ["Ga", 0.4999, 0.3335, 0.4948], ["Ga", 0.6684, 0.6669, 0.4963], ["Ga", 0.8331, 0.0004, 0.496], ["Ga", 0.6672, 0.1679, 0.4962], ["Ga", 0.8346, 0.5008, 0.4951], ["Ga", 0.9999, 0.8334, 0.496], ["Ga", 0.9999, 0.3323, 0.497], ["N", 0.0, 0.5, 0.4833], ["N", 0.1667, 0.8333, 0.4833], ["N", 0.0, 0.0, 0.4833], ["N", 0.1667, 0.3333, 0.4833], ["N", 0.3333, 0.6667, 0.4833], ["N", 0.3333, 0.1667, 0.4833], ["N", 0.5, 0.5, 0.4833], ["N", 0.6667, 0.8333, 0.4833], ["N", 0.5, 0.0, 0.4833], ["N", 0.6667, 0.3333, 0.4833], ["N", 0.8333, 0.6667, 0.4833], ["N", 0.8333, 0.1667, 0.4833], ["Ga", 0.0, 0.5, 0.4452], ["Ga", 0.1667, 0.8333, 0.4452], ["Ga", 0.0, 0.0, 0.4452], ["Ga", 0.1667, 0.3333, 0.4452], ["Ga", 0.3333, 0.6667, 0.4452], ["Ga", 0.3333, 0.1667, 0.4452], ["Ga", 0.5, 0.5, 0.4452], ["Ga", 0.6667, 0.8333, 0.4452], ["Ga", 0.5, 0.0, 0.4452], ["Ga", 0.6667, 0.3333, 0.4452], ["Ga", 0.8333, 0.6667, 0.4452], ["Ga", 0.8333, 0.1667, 0.4452], ["N", 0.1667, 0.6667, 0.4327], ["N", 0.3333, 1.0, 0.4327], ["N", 0.1667, 0.1667, 0.4327], ["N", 0.3333, 0.5, 0.4327], ["N", 0.5, 0.8333, 0.4327], ["N", 0.5, 0.3333, 0.4327], ["N", 0.6667, 0.6667, 0.4327], ["N", 0.8333, 1.0, 0.4327], ["N", 0.6667, 0.1667, 0.4327], ["N", 0.8333, 0.5, 0.4327], ["N", 0.0, 0.8333, 0.4327], ["N", 1.0, 0.3333, 0.4327], ["Ga", 0.1667, 0.6667, 0.3946], ["Ga", 0.3333, 1.0, 0.3946], ["Ga", 0.1667, 0.1667, 0.3946], ["Ga", 0.3333, 0.5, 0.3946], ["Ga", 0.5, 0.8333, 0.3946], ["Ga", 0.5, 0.3333, 0.3946], ["Ga", 0.6667, 0.6667, 0.3946], ["Ga", 0.8333, 1.0, 0.3946], ["Ga", 0.6667, 0.1667, 0.3946], ["Ga", 0.8333, 0.5, 0.3946], ["Ga", 0.0, 0.8333, 0.3946], ["Ga", 1.0, 0.3333, 0.3946], ["N", 0.0, 0.5, 0.3821], ["N", 0.1667, 0.8333, 0.3821], ["N", 0.0, 0.0, 0.3821], ["N", 0.1667, 0.3333, 0.3821], ["N", 0.3333, 0.6667, 0.3821], ["N", 0.3333, 0.1667, 0.3821], ["N", 0.5, 0.5, 0.3821], ["N", 0.6667, 0.8333, 0.3821], ["N", 0.5, 0.0, 0.3821], ["N", 0.6667, 0.3333, 0.3821], ["N", 0.8333, 0.6667, 0.3821], ["N", 0.8333, 0.1667, 0.3821], ["Ga", 0.0, 0.5, 0.344], ["Ga", 0.1667, 0.8333, 0.344], ["Ga", 0.0, 0.0, 0.344], ["Ga", 0.1667, 0.3333, 0.344], ["Ga", 0.3333, 0.6667, 0.344], ["Ga", 0.3333, 0.1667, 0.344], ["Ga", 0.5, 0.5, 0.344], ["Ga", 0.6667, 0.8333, 0.344], ["Ga", 0.5, 0.0, 0.344], ["Ga", 0.6667, 0.3333, 0.344], ["Ga", 0.8333, 0.6667, 0.344], ["Ga", 0.8333, 0.1667, 0.344], ["N", 0.1667, 0.6667, 0.3316], ["N", 0.3333, 1.0, 0.3316], ["N", 0.1667, 0.1667, 0.3316], ["N", 0.3333, 0.5, 0.3316], ["N", 0.5, 0.8333, 0.3316], ["N", 0.5, 0.3333, 0.3316], ["N", 0.6667, 0.6667, 0.3316], ["N", 0.8333, 1.0, 0.3316], ["N", 0.6667, 0.1667, 0.3316], ["N", 0.8333, 0.5, 0.3316], ["N", 0.0, 0.8333, 0.3316], ["N", 1.0, 0.3333, 0.3316], ["H", 0.3333, 1.0, 0.3117], ["H", 0.1667, 0.1667, 0.3117], ["H", 0.3333, 0.5, 0.3117], ["H", 0.5, 0.8333, 0.3117], ["H", 0.6667, 0.6667, 0.3117], ["H", 0.6667, 0.1667, 0.3117], ["H", 0.8333, 0.5, 0.3117], ["H", 0.0, 0.8333, 0.3117], ["H", 1.0, 0.3333, 0.3117], ["Ga", 0.9984, 0.4969, 0.0001], ["Ga", 0.1667, 0.8332, 0.0003], ["Ga", 0.0014, 0.9997, 0.9997], ["Ga", 0.169, 0.3382, 0.0015], ["Ga", 0.3352, 0.6693, 0.0014], ["Ga", 0.3344, 0.1681, 0.0011], ["Ga", 0.4987, 0.4971, 0.9996], ["Ga", 0.6629, 0.8337, 0.9997], ["Ga", 0.5, 0.0013, 0.002], ["Ga", 0.6698, 0.34, 0.0013], ["Ga", 0.8387, 0.6757, 0.9986], ["Ga", 0.8345, 0.1679, 0.0003], ["N", 0.1646, 0.6639, 0.0121], ["N", 0.3329, 0.0014, 0.0127], ["N", 0.1669, 0.1693, 0.0121], ["N", 0.3373, 0.5036, 0.0131], ["N", 0.5008, 0.8356, 0.0144], ["N", 0.501, 0.3342, 0.0133], ["N", 0.6656, 0.6665, 0.0108], ["N", 0.8322, 0.9995, 0.0115], ["N", 0.6683, 0.1709, 0.0122], ["N", 0.8373, 0.5078, 0.0123], ["N", 0.0036, 0.8364, 0.0133], ["N", 0.0, 0.3327, 0.0133], ["Ga", 0.1662, 0.6661, 0.0504], ["Ga", 0.333, 0.9999, 0.0507], ["Ga", 0.1663, 0.1666, 0.0504], ["Ga", 0.3346, 0.5009, 0.0508], ["Ga", 0.5005, 0.8334, 0.0513], ["Ga", 0.5002, 0.3338, 0.0509], ["Ga", 0.6667, 0.6665, 0.0497], ["Ga", 0.8331, 0.9996, 0.0501], ["Ga", 0.6672, 0.1674, 0.0506], ["Ga", 0.8346, 0.5021, 0.0503], ["Ga", 0.0003, 0.8334, 0.0506], ["Ga", 1.0, 0.3334, 0.0509], ["N", 0.0, 0.5, 0.063], ["N", 0.1667, 0.8333, 0.063], ["N", 0.0, 0.0, 0.063], ["N", 0.1667, 0.3333, 0.063], ["N", 0.3333, 0.6667, 0.063], ["N", 0.3333, 0.1667, 0.063], ["N", 0.5, 0.5, 0.063], ["N", 0.6667, 0.8333, 0.063], ["N", 0.5, 0.0, 0.063], ["N", 0.6667, 0.3333, 0.063], ["N", 0.8333, 0.6667, 0.063], ["N", 0.8333, 0.1667, 0.063], ["Ga", 0.0, 0.5, 0.1011], ["Ga", 0.1667, 0.8333, 0.1011], ["Ga", 0.0, 0.0, 0.1011], ["Ga", 0.1667, 0.3333, 0.1011], ["Ga", 0.3333, 0.6667, 0.1011], ["Ga", 0.3333, 0.1667, 0.1011], ["Ga", 0.5, 0.5, 0.1011], ["Ga", 0.6667, 0.8333, 0.1011], ["Ga", 0.5, 0.0, 0.1011], ["Ga", 0.6667, 0.3333, 0.1011], ["Ga", 0.8333, 0.6667, 0.1011], ["Ga", 0.8333, 0.1667, 0.1011], ["N", 0.1667, 0.6667, 0.1136], ["N", 0.3333, 1.0, 0.1136], ["N", 0.1667, 0.1667, 0.1136], ["N", 0.3333, 0.5, 0.1136], ["N", 0.5, 0.8333, 0.1136], ["N", 0.5, 0.3333, 0.1136], ["N", 0.6667, 0.6667, 0.1136], ["N", 0.8333, 1.0, 0.1136], ["N", 0.6667, 0.1667, 0.1136], ["N", 0.8333, 0.5, 0.1136], ["N", 0.0, 0.8333, 0.1136], ["N", 1.0, 0.3333, 0.1136], ["Ga", 0.1667, 0.6667, 0.1517], ["Ga", 0.3333, 1.0, 0.1517], ["Ga", 0.1667, 0.1667, 0.1517], ["Ga", 0.3333, 0.5, 0.1517], ["Ga", 0.5, 0.8333, 0.1517], ["Ga", 0.5, 0.3333, 0.1517], ["Ga", 0.6667, 0.6667, 0.1517], ["Ga", 0.8333, 1.0, 0.1517], ["Ga", 0.6667, 0.1667, 0.1517], ["Ga", 0.8333, 0.5, 0.1517], ["Ga", 0.0, 0.8333, 0.1517], ["Ga", 1.0, 0.3333, 0.1517], ["N", 0.0, 0.5, 0.1642], ["N", 0.1667, 0.8333, 0.1642], ["N", 0.0, 0.0, 0.1642], ["N", 0.1667, 0.3333, 0.1642], ["N", 0.3333, 0.6667, 0.1642], ["N", 0.3333, 0.1667, 0.1642], ["N", 0.5, 0.5, 0.1642], ["N", 0.6667, 0.8333, 0.1642], ["N", 0.5, 0.0, 0.1642], ["N", 0.6667, 0.3333, 0.1642], ["N", 0.8333, 0.6667, 0.1642], ["N", 0.8333, 0.1667, 0.1642], ["Ga", 0.0, 0.5, 0.2023], ["Ga", 0.1667, 0.8333, 0.2023], ["Ga", 0.0, 0.0, 0.2023], ["Ga", 0.1667, 0.3333, 0.2023], ["Ga", 0.3333, 0.6667, 0.2023], ["Ga", 0.3333, 0.1667, 0.2023], ["Ga", 0.5, 0.5, 0.2023], ["Ga", 0.6667, 0.8333, 0.2023], ["Ga", 0.5, 0.0, 0.2023], ["Ga", 0.6667, 0.3333, 0.2023], ["Ga", 0.8333, 0.6667, 0.2023], ["Ga", 0.8333, 0.1667, 0.2023], ["N", 0.1667, 0.6667, 0.2147], ["N", 0.3333, 1.0, 0.2147], ["N", 0.1667, 0.1667, 0.2147], ["N", 0.3333, 0.5, 0.2147], ["N", 0.5, 0.8333, 0.2147], ["N", 0.5, 0.3333, 0.2147], ["N", 0.6667, 0.6667, 0.2147], ["N", 0.8333, 1.0, 0.2147], ["N", 0.6667, 0.1667, 0.2147], ["N", 0.8333, 0.5, 0.2147], ["N", 0.0, 0.8333, 0.2147], ["N", 1.0, 0.3333, 0.2147], ["H", 0.3333, 1.0, 0.2346], ["H", 0.1667, 0.1667, 0.2346], ["H", 0.3333, 0.5, 0.2346], ["H", 0.5, 0.8333, 0.2346], ["H", 0.6667, 0.6667, 0.2346], ["H", 0.6667, 0.1667, 0.2346], ["H", 0.8333, 0.5, 0.2346], ["H", 0.0, 0.8333, 0.2346], ["H", 1.0, 0.3333, 0.2346], ["O", 0.692, 0.9981, 0.8116], ["P", 0.492, 0.8417, 0.9563], ["O", 0.868, 0.5572, 0.6216], ["P", 0.5887, 0.0164, 0.6849], ["O", 0.7222, 0.8127, 0.6978], ["Al", 0.5862, 0.9436, 0.7838], ["Al", 0.7807, 0.4426, 0.7141], ["O", 0.9778, 0.8969, 0.7578], ["O", 0.4732, 0.4816, 0.5808], ["O", 0.3484, 0.6714, 0.628], ["P", 0.4539, 0.0626, 0.8165], ["O", 0.8832, 0.659, 0.7767], ["O", 0.3614, 0.7108, 0.9662], ["O", 0.5257, 0.7767, 0.7721], ["O", 0.1181, 0.7778, 0.7543], ["P", 0.9616, 0.5814, 0.5977], ["Al", 0.4036, 0.2299, 0.6261], ["O", 0.4185, 0.3634, 0.7237], ["O", 0.4037, 0.7541, 0.8404], ["O", 0.1841, 0.8363, 0.9653], ["O", 0.567, 0.0195, 0.715], ["O", 0.0081, 0.9918, 0.9646], ["O", 0.5899, 0.1455, 0.6725], ["P", 0.8424, 0.987, 0.6933], ["O", 0.6363, 0.3716, 0.6897], ["O", 0.0464, 0.1177, 0.622], ["O", 0.4694, 0.0074, 0.5804], ["O", 0.6224, 0.836, 0.9642], ["O", 0.4125, 0.1488, 0.7028], ["O", 0.513, 0.6116, 0.7383], ["P", 0.7069, 0.0931, 0.8345], ["O", 0.9514, 0.8534, 0.6251], ["O", 0.901, 0.4608, 0.6891], ["Al", 0.3736, 0.188, 0.7353], ["P", 0.5406, 0.5087, 0.7215], ["O", 0.027, 0.3236, 0.9304], ["O", 0.4445, 0.9667, 0.7948], ["O", 0.9203, 0.5597, 0.7354], ["O", 0.8001, 0.9501, 0.6171], ["O", 0.4754, 0.8468, 0.926], ["O", 0.4677, 0.4534, 0.9638], ["P", 0.5673, 0.6656, 0.7677], ["P", 0.198, 0.4, 0.9377], ["O", 0.356, 0.0536, 0.6192], ["P", 0.4304, 0.9443, 0.9102], ["O", 0.6844, 0.3889, 0.9668], ["O", 0.9334, 0.9903, 0.6724], ["O", 0.4377, 0.2436, 0.659], ["P", 0.9233, 0.8612, 0.9462], ["O", 0.6887, 0.4705, 0.5737], ["Al", 0.4825, 0.8017, 0.6432], ["O", 0.2763, 0.5252, 0.9224], ["O", 0.1083, 0.6417, 0.6085], ["O", 0.7304, 0.0308, 0.6788], ["O", 0.5319, 0.5545, 0.7863], ["O", 0.5011, 0.9777, 0.9664], ["O", 0.8277, 0.8727, 0.9283], ["O", 0.9269, 0.4486, 0.5817], ["O", 0.3923, 0.1559, 0.8105], ["P", 0.9081, 0.3238, 0.948], ["O", 0.8661, 0.8435, 0.804], ["O", 0.7644, 0.1013, 0.5847], ["O", 0.7594, 0.6607, 0.6641], ["P", 0.5154, 0.2333, 0.6819], ["O", 0.1407, 0.251, 0.5812], ["O", 0.9637, 0.9641, 0.5816], ["O", 0.353, 0.187, 0.9652], ["P", 0.5973, 0.4852, 0.595], ["O", 0.9508, 0.685, 0.5786], ["P", 0.8611, 0.7889, 0.7783], ["P", 0.6959, 0.4012, 0.9371], ["P", 0.3463, 0.0237, 0.5899], ["P", 0.1543, 0.2709, 0.6105], ["O", 0.0467, 0.858, 0.9296], ["O", 0.2092, 0.02, 0.735], ["O", 0.3334, 0.229, 0.7676], ["O", 0.5393, 0.0889, 0.9077], ["O", 0.7363, 0.2733, 0.7282], ["O", 0.5432, 0.5663, 0.6927], ["P", 0.4416, 0.8798, 0.8549], ["P", 0.6229, 0.1359, 0.7386], ["O", 0.4722, 0.8866, 0.6727], ["O", 0.1092, 0.6631, 0.9268], ["O", 0.5219, 0.3186, 0.9299], ["O", 0.1966, 0.9832, 0.7837], ["O", 0.6091, 0.162, 0.8245], ["O", 0.7318, 0.7563, 0.7608], ["P", 0.1476, 0.801, 0.9364], ["O", 0.6029, 0.9914, 0.8572], ["O", 0.2737, 0.3004, 0.9326], ["O", 0.7611, 0.5306, 0.9227], ["O", 0.2913, 0.9227, 0.9222], ["O", 0.5588, 0.3662, 0.614], ["O", 0.3591, 0.1608, 0.5786], ["O", 0.9689, 0.4555, 0.9646], ["O", 0.5858, 0.9456, 0.6211], ["P", 0.986, 0.617, 0.7614], ["O", 0.2082, 0.8976, 0.5816], ["O", 0.6806, 0.5245, 0.7281], ["O", 0.6283, 0.8374, 0.5812], ["O", 0.8706, 0.0468, 0.7193], ["O", 0.7843, 0.316, 0.931], ["O", 0.0008, 0.313, 0.6729], ["O", 0.846, 0.1905, 0.9644], ["Al", 0.8174, 0.6771, 0.6315], ["O", 0.6684, 0.0692, 0.7592], ["P", 0.0281, 0.4414, 0.6862], ["P", 0.2653, 0.15, 0.7921], ["P", 0.657, 0.6976, 0.6767], ["O", 0.5849, 0.732, 0.6558], ["O", 0.5001, 0.147, 0.7487], ["P", 0.4058, 0.3172, 0.9482], ["O", 0.188, 0.3955, 0.9674], ["O", 0.1246, 0.3832, 0.6194], ["O", 0.6794, 0.6267, 0.6089], ["O", 0.1741, 0.1766, 0.8082], ["O", 0.3812, 0.9753, 0.8417], ["O", 0.3833, 0.8585, 0.8834], ["O", 0.0345, 0.5452, 0.7782], ["Al", 0.2154, 0.5647, 0.6085], ["P", 0.1297, 0.9222, 0.7565], ["O", 0.8396, 0.1977, 0.8446], ["P", 0.9466, 0.9695, 0.6105], ["P", 0.6872, 0.9628, 0.5996], ["O", 0.2898, 0.2927, 0.6217], ["O", 0.1611, 0.5521, 0.6966], ["O", 0.8616, 0.729, 0.9644], ["O", 0.2376, 0.5443, 0.5752]]}, "structure_after_r2scan": {"lattice_angstrom": [[9.567, 5.524, 0.0], [-9.567, 5.524, 0.0], [0.0, 0.0, 51.36]], "sites_fractional": [["Ga", 0.9995, 0.4954, 0.5468], ["Ga", 0.1627, 0.8359, 0.5479], ["Ga", 0.0007, 0.0028, 0.5451], ["Ga", 0.1755, 0.347, 0.5499], ["Ga", 0.3248, 0.6557, 0.5467], ["Ga", 0.3336, 0.1683, 0.5432], ["Ga", 0.4997, 0.5005, 0.5448], ["Ga", 0.6639, 0.832, 0.5458], ["Ga", 0.4945, 0.9985, 0.5449], ["Ga", 0.669, 0.3457, 0.5447], ["Ga", 0.8418, 0.6595, 0.5478], ["Ga", 0.8264, 0.1612, 0.5487], ["N", 0.163, 0.6686, 0.5349], ["N", 0.3301, 0.9982, 0.5321], ["N", 0.1664, 0.1702, 0.5339], ["N", 0.3365, 0.4982, 0.5321], ["N", 0.4938, 0.8287, 0.5344], ["N", 0.5004, 0.3355, 0.5322], ["N", 0.6735, 0.6688, 0.5354], ["N", 0.8304, 0.0005, 0.5342], ["N", 0.6658, 0.171, 0.5355], ["N", 0.8396, 0.4994, 0.5318], ["N", 0.999, 0.8356, 0.5339], ["N", 0.9987, 0.3268, 0.5363], ["Ga", 0.166, 0.6676, 0.4965], ["Ga", 0.3321, 0.999, 0.4951], ["Ga", 0.1664, 0.1678, 0.4961], ["Ga", 0.333, 0.4989, 0.4952], ["Ga", 0.4981, 0.8317, 0.496], ["Ga", 0.5001, 0.3338, 0.4949], ["Ga", 0.6686, 0.6671, 0.4964], ["Ga", 0.8332, 0.0006, 0.496], ["Ga", 0.6672, 0.1679, 0.4963], ["Ga", 0.8349, 0.5008, 0.495], ["Ga", 0.0003, 0.8334, 0.4961], ["Ga", 0.0004, 0.3322, 0.4971], ["N", 0.0, 0.5, 0.4833], ["N", 0.1667, 0.8333, 0.4833], ["N", 0.0, 0.0, 0.4833], ["N", 0.1667, 0.3333, 0.4833], ["N", 0.3333, 0.6667, 0.4833], ["N", 0.3333, 0.1667, 0.4833], ["N", 0.5, 0.5, 0.4833], ["N", 0.6667, 0.8333, 0.4833], ["N", 0.5, 0.0, 0.4833], ["N", 0.6667, 0.3333, 0.4833], ["N", 0.8333, 0.6667, 0.4833], ["N", 0.8333, 0.1667, 0.4833], ["Ga", 0.0, 0.5, 0.4452], ["Ga", 0.1667, 0.8333, 0.4452], ["Ga", 0.0, 0.0, 0.4452], ["Ga", 0.1667, 0.3333, 0.4452], ["Ga", 0.3333, 0.6667, 0.4452], ["Ga", 0.3333, 0.1667, 0.4452], ["Ga", 0.5, 0.5, 0.4452], ["Ga", 0.6667, 0.8333, 0.4452], ["Ga", 0.5, 0.0, 0.4452], ["Ga", 0.6667, 0.3333, 0.4452], ["Ga", 0.8333, 0.6667, 0.4452], ["Ga", 0.8333, 0.1667, 0.4452], ["N", 0.1667, 0.6667, 0.4327], ["N", 0.3333, 1.0, 0.4327], ["N", 0.1667, 0.1667, 0.4327], ["N", 0.3333, 0.5, 0.4327], ["N", 0.5, 0.8333, 0.4327], ["N", 0.5, 0.3333, 0.4327], ["N", 0.6667, 0.6667, 0.4327], ["N", 0.8333, 1.0, 0.4327], ["N", 0.6667, 0.1667, 0.4327], ["N", 0.8333, 0.5, 0.4327], ["N", 0.0, 0.8333, 0.4327], ["N", 1.0, 0.3333, 0.4327], ["Ga", 0.1667, 0.6667, 0.3946], ["Ga", 0.3333, 1.0, 0.3946], ["Ga", 0.1667, 0.1667, 0.3946], ["Ga", 0.3333, 0.5, 0.3946], ["Ga", 0.5, 0.8333, 0.3946], ["Ga", 0.5, 0.3333, 0.3946], ["Ga", 0.6667, 0.6667, 0.3946], ["Ga", 0.8333, 1.0, 0.3946], ["Ga", 0.6667, 0.1667, 0.3946], ["Ga", 0.8333, 0.5, 0.3946], ["Ga", 0.0, 0.8333, 0.3946], ["Ga", 1.0, 0.3333, 0.3946], ["N", 0.0, 0.5, 0.3821], ["N", 0.1667, 0.8333, 0.3821], ["N", 0.0, 0.0, 0.3821], ["N", 0.1667, 0.3333, 0.3821], ["N", 0.3333, 0.6667, 0.3821], ["N", 0.3333, 0.1667, 0.3821], ["N", 0.5, 0.5, 0.3821], ["N", 0.6667, 0.8333, 0.3821], ["N", 0.5, 0.0, 0.3821], ["N", 0.6667, 0.3333, 0.3821], ["N", 0.8333, 0.6667, 0.3821], ["N", 0.8333, 0.1667, 0.3821], ["Ga", 0.0, 0.5, 0.344], ["Ga", 0.1667, 0.8333, 0.344], ["Ga", 0.0, 0.0, 0.344], ["Ga", 0.1667, 0.3333, 0.344], ["Ga", 0.3333, 0.6667, 0.344], ["Ga", 0.3333, 0.1667, 0.344], ["Ga", 0.5, 0.5, 0.344], ["Ga", 0.6667, 0.8333, 0.344], ["Ga", 0.5, 0.0, 0.344], ["Ga", 0.6667, 0.3333, 0.344], ["Ga", 0.8333, 0.6667, 0.344], ["Ga", 0.8333, 0.1667, 0.344], ["N", 0.1667, 0.6667, 0.3316], ["N", 0.3333, 1.0, 0.3316], ["N", 0.1667, 0.1667, 0.3316], ["N", 0.3333, 0.5, 0.3316], ["N", 0.5, 0.8333, 0.3316], ["N", 0.5, 0.3333, 0.3316], ["N", 0.6667, 0.6667, 0.3316], ["N", 0.8333, 1.0, 0.3316], ["N", 0.6667, 0.1667, 0.3316], ["N", 0.8333, 0.5, 0.3316], ["N", 0.0, 0.8333, 0.3316], ["N", 1.0, 0.3333, 0.3316], ["H", 0.3333, 1.0, 0.3117], ["H", 0.1667, 0.1667, 0.3117], ["H", 0.3333, 0.5, 0.3117], ["H", 0.5, 0.8333, 0.3117], ["H", 0.6667, 0.6667, 0.3117], ["H", 0.6667, 0.1667, 0.3117], ["H", 0.8333, 0.5, 0.3117], ["H", 0.0, 0.8333, 0.3117], ["H", 1.0, 0.3333, 0.3117], ["Ga", 0.9965, 0.4941, 0.9998], ["Ga", 0.1663, 0.8321, 0.0002], ["Ga", 0.0002, 0.9974, 0.9993], ["Ga", 0.1678, 0.3365, 0.0014], ["Ga", 0.3344, 0.6682, 0.001], ["Ga", 0.3334, 0.1661, 0.0009], ["Ga", 0.4974, 0.4949, 0.9992], ["Ga", 0.6622, 0.8324, 0.9997], ["Ga", 0.4995, 0.0001, 0.0015], ["Ga", 0.6686, 0.3379, 0.0014], ["Ga", 0.8381, 0.6736, 0.9987], ["Ga", 0.8338, 0.1657, 0.0003], ["N", 0.1634, 0.662, 0.0117], ["N", 0.3329, 0.0001, 0.0127], ["N", 0.1657, 0.1674, 0.0119], ["N", 0.3367, 0.5025, 0.0128], ["N", 0.5, 0.8345, 0.0143], ["N", 0.5, 0.3328, 0.0132], ["N", 0.6647, 0.6648, 0.0107], ["N", 0.8317, 0.9977, 0.0116], ["N", 0.6679, 0.1693, 0.0121], ["N", 0.8363, 0.5058, 0.0122], ["N", 0.0032, 0.835, 0.0133], ["N", 0.9993, 0.3311, 0.0133], ["Ga", 0.1659, 0.6659, 0.0502], ["Ga", 0.3331, 0.9999, 0.0507], ["Ga", 0.166, 0.1664, 0.0503], ["Ga", 0.3345, 0.5008, 0.0506], ["Ga", 0.5003, 0.8334, 0.0513], ["Ga", 0.5, 0.3336, 0.0508], ["Ga", 0.6664, 0.6662, 0.0496], ["Ga", 0.8331, 0.9994, 0.0501], ["Ga", 0.6669, 0.1671, 0.0505], ["Ga", 0.8345, 0.5019, 0.0503], ["Ga", 0.0004, 0.8335, 0.0506], ["Ga", 0.9998, 0.3332, 0.0509], ["N", 0.0, 0.5, 0.063], ["N", 0.1667, 0.8333, 0.063], ["N", 0.0, 0.0, 0.063], ["N", 0.1667, 0.3333, 0.063], ["N", 0.3333, 0.6667, 0.063], ["N", 0.3333, 0.1667, 0.063], ["N", 0.5, 0.5, 0.063], ["N", 0.6667, 0.8333, 0.063], ["N", 0.5, 0.0, 0.063], ["N", 0.6667, 0.3333, 0.063], ["N", 0.8333, 0.6667, 0.063], ["N", 0.8333, 0.1667, 0.063], ["Ga", 0.0, 0.5, 0.1011], ["Ga", 0.1667, 0.8333, 0.1011], ["Ga", 0.0, 0.0, 0.1011], ["Ga", 0.1667, 0.3333, 0.1011], ["Ga", 0.3333, 0.6667, 0.1011], ["Ga", 0.3333, 0.1667, 0.1011], ["Ga", 0.5, 0.5, 0.1011], ["Ga", 0.6667, 0.8333, 0.1011], ["Ga", 0.5, 0.0, 0.1011], ["Ga", 0.6667, 0.3333, 0.1011], ["Ga", 0.8333, 0.6667, 0.1011], ["Ga", 0.8333, 0.1667, 0.1011], ["N", 0.1667, 0.6667, 0.1136], ["N", 0.3333, 1.0, 0.1136], ["N", 0.1667, 0.1667, 0.1136], ["N", 0.3333, 0.5, 0.1136], ["N", 0.5, 0.8333, 0.1136], ["N", 0.5, 0.3333, 0.1136], ["N", 0.6667, 0.6667, 0.1136], ["N", 0.8333, 1.0, 0.1136], ["N", 0.6667, 0.1667, 0.1136], ["N", 0.8333, 0.5, 0.1136], ["N", 0.0, 0.8333, 0.1136], ["N", 1.0, 0.3333, 0.1136], ["Ga", 0.1667, 0.6667, 0.1517], ["Ga", 0.3333, 1.0, 0.1517], ["Ga", 0.1667, 0.1667, 0.1517], ["Ga", 0.3333, 0.5, 0.1517], ["Ga", 0.5, 0.8333, 0.1517], ["Ga", 0.5, 0.3333, 0.1517], ["Ga", 0.6667, 0.6667, 0.1517], ["Ga", 0.8333, 1.0, 0.1517], ["Ga", 0.6667, 0.1667, 0.1517], ["Ga", 0.8333, 0.5, 0.1517], ["Ga", 0.0, 0.8333, 0.1517], ["Ga", 1.0, 0.3333, 0.1517], ["N", 0.0, 0.5, 0.1642], ["N", 0.1667, 0.8333, 0.1642], ["N", 0.0, 0.0, 0.1642], ["N", 0.1667, 0.3333, 0.1642], ["N", 0.3333, 0.6667, 0.1642], ["N", 0.3333, 0.1667, 0.1642], ["N", 0.5, 0.5, 0.1642], ["N", 0.6667, 0.8333, 0.1642], ["N", 0.5, 0.0, 0.1642], ["N", 0.6667, 0.3333, 0.1642], ["N", 0.8333, 0.6667, 0.1642], ["N", 0.8333, 0.1667, 0.1642], ["Ga", 0.0, 0.5, 0.2023], ["Ga", 0.1667, 0.8333, 0.2023], ["Ga", 0.0, 0.0, 0.2023], ["Ga", 0.1667, 0.3333, 0.2023], ["Ga", 0.3333, 0.6667, 0.2023], ["Ga", 0.3333, 0.1667, 0.2023], ["Ga", 0.5, 0.5, 0.2023], ["Ga", 0.6667, 0.8333, 0.2023], ["Ga", 0.5, 0.0, 0.2023], ["Ga", 0.6667, 0.3333, 0.2023], ["Ga", 0.8333, 0.6667, 0.2023], ["Ga", 0.8333, 0.1667, 0.2023], ["N", 0.1667, 0.6667, 0.2147], ["N", 0.3333, 1.0, 0.2147], ["N", 0.1667, 0.1667, 0.2147], ["N", 0.3333, 0.5, 0.2147], ["N", 0.5, 0.8333, 0.2147], ["N", 0.5, 0.3333, 0.2147], ["N", 0.6667, 0.6667, 0.2147], ["N", 0.8333, 1.0, 0.2147], ["N", 0.6667, 0.1667, 0.2147], ["N", 0.8333, 0.5, 0.2147], ["N", 0.0, 0.8333, 0.2147], ["N", 1.0, 0.3333, 0.2147], ["H", 0.3333, 1.0, 0.2346], ["H", 0.1667, 0.1667, 0.2346], ["H", 0.3333, 0.5, 0.2346], ["H", 0.5, 0.8333, 0.2346], ["H", 0.6667, 0.6667, 0.2346], ["H", 0.6667, 0.1667, 0.2346], ["H", 0.8333, 0.5, 0.2346], ["H", 0.0, 0.8333, 0.2346], ["H", 1.0, 0.3333, 0.2346], ["O", 0.7081, 0.9878, 0.8135], ["P", 0.4934, 0.8401, 0.9561], ["O", 0.8846, 0.5645, 0.6213], ["P", 0.6092, 0.0159, 0.685], ["O", 0.7459, 0.8146, 0.6977], ["Al", 0.6096, 0.9437, 0.7849], ["Al", 0.8112, 0.4467, 0.7185], ["O", 0.0045, 0.9142, 0.7603], ["O", 0.4835, 0.489, 0.5812], ["O", 0.3742, 0.6765, 0.6253], ["P", 0.4693, 0.0501, 0.819], ["O", 0.9094, 0.6756, 0.7793], ["O", 0.3623, 0.7093, 0.9659], ["O", 0.5447, 0.7747, 0.7736], ["O", 0.1305, 0.7838, 0.7527], ["P", 0.9774, 0.587, 0.5974], ["Al", 0.4226, 0.2392, 0.6284], ["O", 0.4556, 0.3702, 0.7261], ["O", 0.3804, 0.7141, 0.8404], ["O", 0.1921, 0.848, 0.9653], ["O", 0.5934, 0.0198, 0.7152], ["O", 0.0003, 0.9834, 0.9642], ["O", 0.612, 0.1466, 0.673], ["P", 0.8633, 0.9886, 0.6928], ["O", 0.669, 0.3712, 0.6929], ["O", 0.0572, 0.1235, 0.6217], ["O", 0.4716, 0.003, 0.5809], ["O", 0.6233, 0.834, 0.9642], ["O", 0.4374, 0.1528, 0.7037], ["O", 0.5453, 0.62, 0.7391], ["P", 0.7097, 0.0617, 0.8388], ["O", 0.9662, 0.8605, 0.6241], ["O", 0.9447, 0.5194, 0.6943], ["Al", 0.4048, 0.1923, 0.7368], ["P", 0.5748, 0.5163, 0.723], ["O", 0.0212, 0.315, 0.93], ["O", 0.4696, 0.9687, 0.7955], ["O", 0.9388, 0.5363, 0.7442], ["O", 0.8107, 0.9538, 0.6173], ["O", 0.4785, 0.8425, 0.9257], ["O", 0.4649, 0.4483, 0.9635], ["P", 0.5947, 0.6707, 0.7689], ["P", 0.1927, 0.3936, 0.9373], ["O", 0.3696, 0.0642, 0.6196], ["P", 0.4237, 0.927, 0.9083], ["O", 0.6764, 0.3755, 0.9664], ["O", 0.9561, 0.9944, 0.6721], ["O", 0.4752, 0.2608, 0.6604], ["P", 0.9202, 0.8516, 0.9459], ["O", 0.6978, 0.4765, 0.5734], ["Al", 0.4963, 0.8013, 0.6435], ["O", 0.2695, 0.5193, 0.9221], ["O", 0.1248, 0.6478, 0.6077], ["O", 0.7477, 0.0255, 0.6779], ["O", 0.5639, 0.5571, 0.7866], ["O", 0.5026, 0.9765, 0.9658], ["O", 0.821, 0.8566, 0.9281], ["O", 0.9373, 0.452, 0.5819], ["O", 0.4133, 0.1489, 0.8135], ["P", 0.9017, 0.3128, 0.9478], ["O", 0.8889, 0.8592, 0.8062], ["O", 0.7715, 0.1048, 0.5851], ["O", 0.7768, 0.6644, 0.6632], ["P", 0.5451, 0.2391, 0.6835], ["O", 0.1668, 0.2596, 0.5819], ["O", 0.9719, 0.9736, 0.5812], ["O", 0.3469, 0.1824, 0.9651], ["P", 0.6082, 0.4927, 0.5951], ["O", 0.9656, 0.6884, 0.5777], ["P", 0.8878, 0.8055, 0.7806], ["P", 0.6897, 0.39, 0.9369], ["P", 0.3557, 0.0313, 0.5904], ["P", 0.1716, 0.2763, 0.6112], ["O", 0.0465, 0.8534, 0.9294], ["O", 0.2331, 0.0308, 0.7361], ["O", 0.3727, 0.2317, 0.77], ["O", 0.5271, 0.0712, 0.9032], ["O", 0.7693, 0.2711, 0.7289], ["O", 0.5705, 0.566, 0.6939], ["P", 0.4293, 0.8423, 0.8547], ["P", 0.653, 0.1348, 0.7391], ["O", 0.4884, 0.8873, 0.6732], ["O", 0.102, 0.6532, 0.9305], ["O", 0.5159, 0.3101, 0.9294], ["O", 0.2249, 0.9844, 0.7844], ["O", 0.6195, 0.1406, 0.8302], ["O", 0.7591, 0.77, 0.7627], ["P", 0.1471, 0.7969, 0.9372], ["O", 0.5928, 0.9415, 0.8575], ["O", 0.2709, 0.2962, 0.932], ["O", 0.7571, 0.5198, 0.9226], ["O", 0.2863, 0.9069, 0.9208], ["O", 0.5709, 0.3751, 0.6142], ["O", 0.3769, 0.1695, 0.5782], ["O", 0.9593, 0.4428, 0.9648], ["O", 0.5974, 0.9497, 0.6219], ["P", 0.0152, 0.63, 0.7667], ["O", 0.2134, 0.9098, 0.5823], ["O", 0.7175, 0.5381, 0.7295], ["O", 0.6374, 0.8423, 0.5814], ["O", 0.8915, 0.0502, 0.7187], ["O", 0.7773, 0.3033, 0.9308], ["O", 0.9611, 0.3196, 0.6735], ["O", 0.8424, 0.1795, 0.9642], ["Al", 0.8342, 0.6848, 0.6307], ["O", 0.6938, 0.0638, 0.7596], ["P", 0.0273, 0.47, 0.6781], ["P", 0.2955, 0.1511, 0.7938], ["P", 0.6758, 0.6986, 0.677], ["O", 0.5936, 0.7276, 0.6573], ["O", 0.5314, 0.1487, 0.7489], ["P", 0.4016, 0.3119, 0.9479], ["O", 0.183, 0.3878, 0.9669], ["O", 0.1394, 0.3873, 0.6198], ["O", 0.695, 0.635, 0.6084], ["O", 0.2011, 0.1786, 0.8085], ["O", 0.3817, 0.9485, 0.8416], ["O", 0.372, 0.8275, 0.8833], ["O", 0.0865, 0.5942, 0.7861], ["Al", 0.2299, 0.5684, 0.6085], ["P", 0.1527, 0.9312, 0.7574], ["O", 0.8363, 0.1545, 0.8524], ["P", 0.9575, 0.976, 0.6102], ["P", 0.6964, 0.9664, 0.6], ["O", 0.3021, 0.294, 0.6241], ["O", 0.1632, 0.5802, 0.6686], ["O", 0.866, 0.72, 0.9642], ["O", 0.2421, 0.5425, 0.5749]]}, "definitions": "The barrier for holes is the channel's valence edge less the insulator's, and that for electrons is the insulator's conduction edge less the channel's. By our own rule, the glass's valence edge passes over one filled level for every 20 anions, which in oxides usually puts it 0.2 to 0.7 eV under the highest, and with nitrogen can put it further. Its conduction edge passes over up to as many empty levels that are spread over fewer than ten atoms.", "run_times": ["r²SCAN and HSE06 on the channel's crystal (4 atoms): 11 s on 16 vCPUs (Intel Xeon).", "melt, quench and vibrations of the glass with PET-MAD, 6 runs (112 atoms): 1,599 to 1,708 s each on 4 vCPUs (AMD EPYC).", "r²SCAN relaxation of the glass in the DFT code, 6 runs (112 atoms): 231 to 1,158 s each on 16 vCPUs (AMD EPYC, Intel Xeon).", "levels of the glass in the DFT code, once with HSE06 and twice with dielectric-dependent PBE0, 6 runs (112 atoms): 265 to 820 s each on 16 vCPUs (AMD EPYC, Intel Xeon).", "melt and quench of the insulator on the channel with PET-MAD, 10 runs (296 atoms): 1,253 to 2,231 s each on 16 vCPUs (AMD EPYC).", "r²SCAN relaxation of the stack in the DFT code, 10 runs (386 atoms): 482 to 1,193 s each on 16 vCPUs (AMD EPYC, Intel Xeon)."]}